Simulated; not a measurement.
{"formula": "Ag2Te", "space_group": "P2_1/c", "property": "optical response and colour of a metal", "method": {"name": "r²SCAN", "program": "dft", "known_error": "In our tests on 21 metals, its reflectance near 633 nm missed the measured one by 4 percentage points in the median, but by 19 to 28 in copper, TiN and AuAl₂, and in an earlier test by 38 in VN."}, "notes": ["The spectrum is that of independent particles, without local fields or spin–orbit coupling. The free electrons' damping isn't calculated, but taken as 0.1 eV. The transitions between bands are smeared by 0.1 eV, and their lifetimes, which would smooth peaks and dips, are left out.", "A reflectance is a flat surface's at normal incidence, and the colour is that of its mirror reflection in daylight. They and ε are means over polarisations. The film is free-standing and has that mean ε, and the sunlight is AM1.5G. The sphere is far smaller than the wavelength, and a value for a range is a mean over photon energy.", "r²SCAN puts the filled d bands of Ag too high, so any transitions from them begin too low, in a true metal by some tenths of an eV.", "The remaining notes are on the crystal's structure and ground state.", "A real form can lie above another if it is made at high pressure or temperature. DFT can also misrank two forms, as r²SCAN puts rutile above anatase, and hcp Co above bcc.", "r²SCAN puts Cu's and Ag's filled d levels too high, so such a compound's gap is typically 0.6 to 1.1 eV too narrow, and can close."], "caution": "Some of these results are doubtful; see the notes after them.", "structure": {"cell": {"a": 8.004, "b": 4.498, "c": 9.054, "beta": 121.93}, "sites": [["Ag", "4e", 0.0322, 0.1174, 0.1589], ["Ag", "4e", 0.3349, 0.645, 0.3471], ["Te", "4e", 0.2724, 0.1468, 0.5316]], "relaxed_in": "r²SCAN", "starting_structure": "a measured one from the Crystallography Open Database"}, "values": {"unscreened_plasma_energy_of_free_electrons_eV": null, "polarisation_of_plasmon_and_onset": "none, as they are those of the mean ε", "lowest_plasmon_eV": null, "interband_onset_eV": null, "reflectance_percent": {"450 nm": 45, "550 nm": 42, "633 nm": 42, "650 nm": 43}, "permittivity_at_633_nm": {"ε1": 15, "ε2": 12}, "interband_ε2": {"0.5 eV": 3.6, "0.75 eV": 3.4, "1 eV": 3.5, "1.25 eV": 4.8, "1.5 eV": 7.3, "2 eV": 12, "3 eV": 16, "5 eV": 8.2}, "colour_CIELAB": {"L*": 71, "a*": 0, "b*": -3, "C*": 3}, "sunlight_absorbed_by_an_opaque_piece_percent": 59, "daylight_through_a_10_nm_film_percent": 29, "width_of_hyperbolic_range_eV": 0.0, "absorption_of_a_small_sphere_in_water_um2_per_um3": {"400 to 700 nm": 8.6, "700 to 1350 nm": 1.8}, "mean_interband_ε2_from_800_to_2500_nm": 4.5}, "measured": ["The measured band gap is 0.064 eV, at an unstated temperature, taken here to be of the form with space group P2_1/c (quoted by Zulkepli et al., Micromachines, 2021).", "A measured gap includes the effects of vibrations and of spin–orbit coupling, which usually narrow it, and an optical one is lower again by the exciton's binding. Where the gap is indirect, a value that isn't said to be direct or indirect may be the lowest direct gap."], "ground_state": {"method": "r²SCAN", "program": "dft", "energy_above_hull_meV_per_atom": 9, "magnetic_order": "none"}, "notes_on_the_results": {"notes": ["A gap has been measured in this crystal, though the bands that are used here have none. So it may really be no metal, and the results hold only for the calculated state.", "In this method it is a semimetal, whose few free carriers depend on how the Fermi level is smeared. Their plasma energy comes out about 0.5 eV (0.6 perpendicular to the ab plane, 0.4 along b and 0.4 along a), which is too rough to count as a value, and the plasmon gets none either.", "Up to 8 eV, the mean ε₂ of the transitions between bands has a local peak of 16 at 3.2 eV. It is already over 1 at 0.3 eV, the lowest energy that is looked at, so no onset is given.", "At 633 nm, depending on the polarisation, the reflectance runs from 40 to 44%, a contrast of 3 points by the unrounded values.", "The absorption of a small sphere of it in water has no strong, clear peak between 0.5 and 5 eV, but rises to 62 μm² per μm³ by 5 eV. The sphere's plasmon needs ε₁ near −3.5 and a small ε₂.", "From 3.89 eV to 4.88 eV, ε₁ is negative for one polarisation and positive for another, and that is the widest of several such stretches. But to count as hyperbolic it has to be larger in size than ε₂ in both, and no such range is 0.05 eV wide. Within that stretch it comes nearest at 4.40 eV, where ε is −1.8 + 11i at 9° from c and 1.4 + 9.0i nearly perpendicular to the bc plane.", "The remaining notes are on the crystal's structure and ground state.", "The crystal lies 9 meV per atom above another structure of this formula, one from our own calculations in space group P2_1/c too but with its atoms arranged differently."]}, "run_times": {"this_property": ["r²SCAN single point with independent-particle optics (12 atoms, 240 k-points, 78 empty bands): 34 min on 16 vCPUs (AMD EPYC)."]}}